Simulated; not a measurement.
{"formula": "CsCaIrCl6", "space_group": "P312", "property": "electric field gradients and quadrupole couplings", "method": {"name": "r²SCAN+rVV10", "program": "dft", "known_error": "These runs use's own PAW data, which differ from the ground state's."}, "notes": ["The gradients are for atoms at rest. Vzz is the tensor's principal value of largest size. A coupling is the size of eQVzz/h, for the isotope's tabulated quadrupole moment Q (Stone, IAEA, INDC(NDS)-0833, 2021).", "Spin–orbit coupling is left out, which can move the gradients at and beside Ir. In our tests it moved some heavy elements' by next to nothing, and Bi's in Bi₂Se₃ by over half.", "The remaining notes are on the crystal's structure and ground state.", "In our tests on compounds of Rh, Ir, Pd, Pt or Au with oxygen or a halogen, the gap in r²SCAN+rVV10 was typically 30 to 50% narrower than HSE06's, which may itself be too wide.", "With spin–orbit coupling a gap in r²SCAN+rVV10 is usually too narrow, so it needn't be nearer the real one than the gap without."], "structure": {"cell": {"a": 6.564, "c": 7.731}, "sites": [["Cs", "1a", 0, 0, 0], ["Ca", "1d", "1/3", "2/3", 0.5], ["Ir", "1f", "2/3", "1/3", 0.5], ["Cl", "6l", 0.3793, 0.0415, 0.6816]], "relaxed_in": "r²SCAN+rVV10", "starting_structure": "a calculated one from the Alexandria database"}, "values": {"sites": {"Cs": {"Vzz_1e21_V_per_m2": -7.73, "asymmetry": 0.0, "isotope": "133Cs", "quadrupole_coupling_size_MHz": 0.641, "highest_NQR_line_MHz": 0.137}, "Ca": {"Vzz_1e21_V_per_m2": 1.42, "asymmetry": 0.0, "isotope": "43Ca", "quadrupole_coupling_size_MHz": 1.4, "highest_NQR_line_MHz": 0.299}, "Ir": {"Vzz_1e21_V_per_m2": 0.4, "asymmetry": 0.0, "Vzz_axis": "along c", "isotope": "191Ir", "quadrupole_coupling_size_MHz": 7.84, "highest_NQR_line_MHz": 3.92}, "Cl": {"Vzz_1e21_V_per_m2": 18.8, "asymmetry": 0.26, "isotope": "35Cl", "quadrupole_coupling_size_MHz": 37.2, "highest_NQR_line_MHz": 18.8}}}, "ground_state": {"method": "r²SCAN+rVV10", "program": "dft", "energy_above_hull_meV_per_atom": 65, "magnetic_order": "none"}, "notes_on_the_results": {"notes": ["By Löwdin's projections in the DFT code, Ir's d orbitals hold 7.64 electrons, and dxy + dx²−y² − (dxz + dyz)/2 − dz² is +0.05, with z along the axis of Vzz. These counts move charge from anions to cations, so they compare only between sites with like neighbours, and to about 0.03 electron. A positive imbalance makes Vzz more positive, but uneven p orbitals, which aren't counted, often outweigh it.", "The gradient at Ir is less sure than the known error says."]}, "run_times": {"this_property": ["r²SCAN+rVV10 single point with electric field gradients (9 atoms, 150 k-points): 11 s on 4 vCPUs (Intel Xeon).", "r²SCAN+rVV10 single point (9 atoms, 150 k-points): 35 s on 4 vCPUs (Intel Xeon).", "Together these used 3.1 vCPU-minutes."]}}